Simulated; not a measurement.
{"fragment": "Ir(CH2CH)(acac)", "formula": "IrC7H10O2", "abbreviations": {"acac": "acetylacetonate, C5H7O2"}, "face": "Ir(100)", "about": "Part of a network of reactions for the thermal atomic layer deposition of Ir on itself. The slab was cut from the crystal at rev-vdW-DF2's lattice (a = 3.859 Å), and is 7.7 Å thick, with its lowest 60% of atoms held. In rev-vdW-DF2 its surface energy is 22% above that of the lowest face that was tried, (111). In rev-vdW-DF2's tests of this slab with Cl, CO and an adatom, a finer k-mesh than the energies' moved an energy of adsorption by up to 0.009 eV (0.5%), a wider cell (where the site was the same) by 0.02 eV (0.9%), and more held layers by 0.06 eV (3.3%), where the percentages are of those energies' mean size. This face is as it was cut. A real clean Ir(100) takes on a denser, nearly hexagonal top layer, which many adsorbates undo, and which wasn't calculated.", "method": "Plane-wave PAW DFT. rev-vdW-DF2 made the structures and vibrations, from starts that learned potentials proposed, and r²SCAN+rVV10, optB88-vdW and RPBE are single points on those structures. optB88-vdW is close kin to rev-vdW-DF2, so their agreement shows little, and RPBE has no dispersion, so it binds large fragments too weakly. A star marks what is adsorbed. Each fragment is alone in its cell on a clean face, where a film that grows is crowded and rough. Energies are electronic, with no zero-point energy unless they say so. The slab is Ir125, with its lowest 75 atoms held, in a cell of 1.86 nm² by 25 Å, with a dipole correction. Its k-mesh is 2×2 shifted for structures and 3×3 shifted for energies, which are extrapolated from a Gaussian smearing of 0.2 eV. Each energy had a search for lower electronic states. rev-vdW-DF2's also tested for a magnet, and the other methods have spin only where it found one. Free molecules and solids were relaxed in rev-vdW-DF2 too, in cells and meshes of their own, and each method has one cutoff for them and the slab. Atoms count as bonded within 1.22 times the sum of their covalent radii plus 0.1 Å, and hollows of different stacking aren't told apart. Wavenumbers are with the slab held still, so by the reduced mass the stretch of a bond to one of its atoms is too low, by up to about half where that atom is much the lighter.", "search": "The learned potential PET-MAD relaxed 112 starts, which were made by docking it at random sites. It then tried 96 changes to the lowest. Another learned potential relaxed 144 more starts. DFT relaxed 4 of the proposed structures.", "known_errors": ["Against 9 binding energies of H, O and small molecules on Ru, Rh and Ir, derived from measurements, the mean absolute error was 0.33 eV (29% of the mean size) in rev-vdW-DF2, 0.49 (43%) in r²SCAN+rVV10, 0.33 (29%) in optB88-vdW and 0.29 (25%) in RPBE. In rev-vdW-DF2, all of them were too strong. RPBE's error is mostly that of NH₃ and two alkanes, which it binds too weakly or not at all. In rev-vdW-DF2, 7 differences between them of over 0.2 eV (0.61 on average) were 25% off, and 100% had the right sign. So rev-vdW-DF2 missed our pass mark (0.2 eV and 25%, with differences under 50% off and 85% right in sign). Trends between faces are barely tested. No measured case had a halogen, a precursor or a large ligand, or was on Mo or a compound.", "In all 26 whole reactions that were checked against tabulated enthalpies (of metal halides, carbonyls and RuO₄), all four methods put the way from the gaseous precursor to the film too far uphill, by a mean 1.6 to 1.9 eV a molecule (47% to 57% of the mean size). Their spread doesn't show this error, and how it's shared among the steps is unknown.", "A random 75 early fragments were searched again, about three times as hard and from another seed. In rev-vdW-DF2 that found a state over 0.1 eV lower (3% of a mean formation energy) in 6 of them, by at most 0.8 eV. The larger ones among them had had about 50 to 65 starts on PET-MAD, where later ones have 112."], "first_starts_that_became_something_else_on_PET-MAD": {"Ir(CH2CH)* + acac*": 5, "Ir(CH2C)(acac)* + H*": 4, "Ir(C2H2)(acac)* + H*": 2, "IrH(CH3C(O)CC(CH3)O)(CH2CH)*": 2, "others": 5}, "formation_energy_eV": {"reaction": "Ir(solid) + 7 CH4(g) + 2 H2O(g) → Ir(CH2CH)(acac)* + 11 H2(g)", "rev-vdW-DF2": 5.51, "r²SCAN+rVV10": 5.85, "optB88-vdW": 5.42, "RPBE": 8.7, "range": "3.28 eV, 51% of their mean size (0.43 eV without RPBE)", "signs": "agree"}, "in_rev-vdW-DF2": {"bonded": "Ir to 4 Ir; C to 1 Ir (×3); O to 1 Ir (×2); C to 2 Ir", "bonds_to_the_slab_Å": {"Ir1–Ir(s)": [2.54, 2.6, 2.63, 2.73], "C6–Ir(s)": [2.18], "O7–Ir(s)": [2.07], "C8–Ir(s)": [2.32, 2.5], "C10–Ir(s)": [2.17], "O15–Ir(s)": [2.0], "C16–Ir(s)": [2.05]}, "own_bonds_Å": {"C2–C6": 1.51, "Ir1–O7": 2.2, "C6–O7": 1.4, "C6–C8": 1.47, "C8–C10": 1.49, "C10–C11": 1.52, "C10–O15": 1.36, "Ir1–C16": 2.05, "Ir1–C18": 2.18, "C16–C18": 1.42}, "bader_charge_e": -0.64, "bader_charges_e": {"Ir1": 0.32, "C2": 0.03, "C6": 0.44, "O7": -0.95, "C8": -0.12, "C10": 0.52, "C11": 0.03, "O15": -0.94, "C16": -0.23, "C18": -0.11}, "work_function_eV": {"clean": 5.81, "with_it": 5.02}, "d_band_centre_of_the_bonded_atoms_when_clean_eV": -2.03, "largest_move_of_a_slab_atom_Å": 0.21, "wavenumbers_cm-1": "80 95 115 125 135 145 154 169 195 227 237 239 255 284 323 346 367 399 420 437 468 543 590 595 623 699 782 811 861 887 911 923 931 973 992 1002 1059 1131 1158 1159 1199 1215 1334 1343 1347 1407 1409 1416 1417 1418 2910 2914 2969 2982 2993 3004 3030 3034 3067 3073", "poses_and_their_eV_above_it_on_the_structures_mesh": [["Ir to 4 Ir; C to 1 Ir (×3); O to 1 Ir (×2); C to 2 Ir", 0.0], ["Ir to 4 Ir; C to 1 Ir (×4); O to 2 Ir", 0.15], ["Ir to 4 Ir; C to 1 Ir (×3); O to 1 Ir", 0.23], ["Ir to 4 Ir; C to 1 Ir (×4); O to 1 Ir", 0.23]], "structure_Å": "Ir1 0.00 0.00 1.79; C2 -0.33 3.58 3.06; H3 -0.54 3.20 4.08; H4 0.67 3.23 2.75; H5 -0.32 4.68 3.08; C6 -1.38 3.06 2.11; O7 -1.41 1.67 2.05; C8 -2.67 3.76 2.04; H9 -2.65 4.75 2.48; C10 -4.03 3.14 2.07; C11 -5.01 3.73 3.06; H12 -4.78 3.34 4.06; H13 -4.96 4.83 3.07; H14 -6.03 3.42 2.79; O15 -4.13 1.79 1.98; C16 1.14 -1.64 2.22; H17 0.63 -2.53 2.61; C18 1.61 -0.64 3.11; H19 2.46 -0.01 2.86; H20 1.41 -0.76 4.18; Ir(s) -1.48 1.21 0.03; Ir(s) -1.46 -1.52 0.04; Ir(s) 1.33 1.25 0.03; Ir(s) 1.36 -1.59 0.18; Ir(s) -1.38 3.95 0.12; Ir(s) -4.20 3.97 0.07; Ir(s) -4.20 1.22 0.06"}, "run_times": ["a search for a fragment's poses with the learned potential PET-MAD (145 atoms): 1,823 s on 16 vCPUs (Intel Xeon).", "relaxations with a learned potential, and not DFT (145 atoms): 22 s on one shared H100.", "rev-vdW-DF2 relaxation of a slab, 5 runs (125 to 145 atoms): 186 to 1,836 s each on 16 vCPUs (AMD EPYC, Intel Xeon).", "a run of the DFT code that needed more memory, 2 runs (125 to 145 atoms): 450 to 494 s each on 16 vCPUs (Intel Xeon).", "rev-vdW-DF2 single point on a slab, with a search for lower electronic states, 2 runs (125 to 145 atoms): 485 to 863 s each on 32 vCPUs (AMD EPYC, Intel Xeon).", "r²SCAN+rVV10 single point on a slab, with a search for lower electronic states, 2 runs (125 to 145 atoms): 405 to 1,071 s each on 16 vCPUs (AMD EPYC, Intel Xeon).", "optB88-vdW single point on a slab, with a search for lower electronic states, 2 runs (125 to 145 atoms): 155 to 243 s each on 16 vCPUs (AMD EPYC).", "RPBE single point on a slab, with a search for lower electronic states, 2 runs (125 to 145 atoms): 165 to 231 s each on 16 vCPUs (AMD EPYC, Intel Xeon).", "rev-vdW-DF2 single point on a slab, with a search for lower electronic states (125 atoms): 291 s on 16 vCPUs (Intel Xeon).", "rev-vdW-DF2 force constants of an adsorbate by finite differences in the DFT code, 4 runs (145 atoms): 1,392 to 5,358 s each on 16 vCPUs (AMD EPYC, Intel Xeon)."]}